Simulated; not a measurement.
{"formula": "Ir2Sn3", "space_group": "P6_3/mmc", "property": "Mössbauer parameters", "of": {"nucleus": "119Sn"}, "method": {"name": "r²SCAN", "program": "dft", "known_error": "In our tests its isomer shifts missed 27 measured ones by 0.12 mm/s on average, and its splittings were typically a quarter off, and too large for tin(II)."}, "notes": ["The parameters are for atoms at rest. Velocities are for the γ ray of 23.87 keV. The splitting has the sign of eQVzz, for the excited level's tabulated quadrupole moment Q of −132 mb (Stone, IAEA, INDC(NDS)-0833, 2021). A site's number counts its element's sites in the structure's order.", "The isomer shift is against CaSnO₃ or SnO₂, from the density at the nucleus by a straight line that is fitted to the measured shifts of 27 sites. How well it ranks similar crystals hasn't been tested.", "Spin–orbit coupling is left out, which can move the gradients at and beside Ir and Sn. In our tests it moved some heavy elements' by next to nothing, and Bi's in Bi₂Se₃ by over half."], "values": {"sites": {"Sn1": {"isomer_shift_mm_per_s": 1.76, "quadrupole_splitting_mm_per_s": -0.82, "Vzz_1e21_V_per_m2": 9.94, "asymmetry": 0, "Vzz_axis": "along c"}, "Sn2": {"isomer_shift_mm_per_s": 1.63, "quadrupole_splitting_mm_per_s": -0.05, "Vzz_1e21_V_per_m2": 0.58, "asymmetry": 0, "Vzz_axis": "along c (towards a neighbouring Ir)"}}, "mean_isomer_shift_mm_per_s": 1.67}, "structure": {"cell": {"a": 4.231, "c": 13.31}, "sites": [["Ir", "4f", "1/3", "2/3", 0.1455], ["Sn", "2b", 0, 0, 0.25], ["Sn", "4f", "1/3", "2/3", 0.5672]], "relaxed_in": "r²SCAN", "starting_structure": "a calculated one from the Alexandria database"}, "ground_state": {"method": "r²SCAN", "program": "dft", "energy_above_hull_meV_per_atom": 21, "magnetic_order": "none"}, "notes_on_the_results": {"notes": ["By Löwdin's projections, Sn1's valence shell holds 1.48 s and 2.59 p electrons, of which the p orbital along the axis of Vzz holds 0.79 electrons, and the two across it 0.90 each on average; Sn2's valence shell holds 1.35 s and 2.52 p electrons, of which the p orbital along the axis of Vzz holds 0.86 electrons, and the two across it 0.83 each on average. These counts move charge from anions to cations, so they compare only between sites with like neighbours, and to about 0.03 electron. In our tests an imbalance of under 0.2 electron followed the gradient poorly. In a few test crystals an s electron was worth about +3.6 mm/s of shift, and a p electron −0.4."]}, "run_times": {"this_property": ["r²SCAN single point with electric field gradients (10 atoms, 2,527 k-points): 11 s on 16 vCPUs (AMD EPYC).", "r²SCAN single point with electric field gradients (10 atoms, 1,125 k-points): 25 s on 4 vCPUs (AMD EPYC).", "r²SCAN single point (10 atoms, 576 k-points): 22 s on 4 vCPUs (AMD EPYC).", "Together these used 6.1 vCPU-minutes."]}}